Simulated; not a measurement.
{"formula": "Cd5TeSe4", "space_group": "P3m1", "property": "Pockels effect", "method": {"name": "r²SCAN perturbation theory for χ⁽²⁾, the Raman tensors and the Born charges, and r²SCAN+rVV10 finite displacements for the vibrations at Γ, in a clamped cell at 0 K and at low optical frequency", "program": "The DFT code, with our own scripts for combining those by Veithen, Gonze and Ghosez's formula", "known_error": "The error of these figures isn't known, since our tests against measurement counted no such run."}, "notes": ["If spin–orbit coupling, which this response leaves out, makes the real gap narrower than r²SCAN's is without it, the electrons' response is probably larger, and if it closes or inverts the gap these values don't hold.", "The remaining notes are on the crystal's structure and ground state.", "The ground state's band edges weren't searched for again with spin–orbit coupling, so its gap with that may be too wide. The ground state's two gaps alone don't show whether spin–orbit coupling has inverted the bands.", "With spin–orbit coupling a gap in r²SCAN+rVV10 is usually too narrow, unless the bands are inverted, so it needn't be nearer the real one than the gap without."], "caution": "Some of these results are doubtful; see the notes after them.", "values": {"largest_r_pm_per_V": null, "largest_n3r_pm_per_V": null, "largest_n3r_over_the_permittivity_along_the_field_pm_per_V": null}, "structure": {"cell": {"a": 4.374, "c": 35.711}, "sites": [["Cd", "1a", 0, 0, 0], ["Cd", "1a", 0, 0, 0.1949], ["Cd", "1a", 0, 0, 0.3898], ["Cd", "1a", 0, 0, 0.5847], ["Cd", "1a", 0, 0, 0.7922], ["Cd", "1b", "1/3", "2/3", 0.0975], ["Cd", "1b", "1/3", "2/3", 0.2923], ["Cd", "1b", "1/3", "2/3", 0.4872], ["Cd", "1b", "1/3", "2/3", 0.6817], ["Cd", "1b", "1/3", "2/3", 0.8895], ["Te", "1a", 0, 0, 0.7133], ["Te", "1a", 0, 0, 0.921], ["Se", "1a", 0, 0, 0.1207], ["Se", "1a", 0, 0, 0.3155], ["Se", "1a", 0, 0, 0.5104], ["Se", "1b", "1/3", "2/3", 0.0233], ["Se", "1b", "1/3", "2/3", 0.2181], ["Se", "1b", "1/3", "2/3", 0.413], ["Se", "1b", "1/3", "2/3", 0.6078], ["Se", "1b", "1/3", "2/3", 0.8156]], "relaxed_in": "r²SCAN+rVV10", "starting_structure": "a calculated one from the Alexandria database"}, "ground_state": {"method": "r²SCAN+rVV10", "program": "dft", "energy_above_hull_meV_per_atom": 12, "magnetic_order": "none"}, "notes_on_the_results": {"notes": ["This run failed a check, so its figures are only in these notes, as calculated, and aren't given as values. In r²SCAN+rVV10 the least direct gap is only 0.43 eV, under our limit of 0.7 eV, below which a response of third order depends strongly on the gap, and may not be converged.", "The electrons' response keeps r²SCAN's own gap, which is about 0.5 eV on its k-mesh, though a mesh can miss the band edges. The cell is clamped, as above its acoustic resonances, so the part that a piezoelectric strain adds is left out.", "r in pm/V, with its electrons' and its ions' parts in brackets, and x along a and z along c: r₃₃ = +5.15 (+4.58, +0.58), r₂₂ = +2.03 (+2.18, −0.15), r₁₃ = −0.95 (−0.39, −0.57), r₅₁ = −0.74 (−0.39, −0.36), and symmetry gives the rest.", "The largest coefficient for any polarisation of the light and direction of the field is 5.15 pm/V, for light polarised along c and a field along c. The clamped permittivity along that field is 10.2.", "Of that coefficient, taken as positive, the electrons give +4.58 pm/V and the ions +0.58. The ions' largest parts come from the vibrations at 153 cm⁻¹ (+0.35 pm/V, with its kinetic energy 48% on Te, 39% on Cd and 13% on Se) and 172 cm⁻¹ (+0.33 pm/V, with 56% on Se, 33% on Cd and 11% on Te).", "The electrons' refractive index n at low frequency is 2.581 for light polarised across c and 2.590 along it. A field E changes the refractive index n by −n³rE/2.", "The product n³r reaches 89.5 pm/V, for about the same light and field as r.", "The ratio of n³r to the clamped permittivity along the field reaches 8.74 pm/V, for about the same light and field as r.", "The remaining notes are on the crystal's structure and ground state.", "In r²SCAN+rVV10, a gap as narrow as this crystal's is often half the real one, or less."]}, "run_times": {"this_property": ["r²SCAN DFPT Raman tensors and χ⁽²⁾ with their ground state (20 atoms, 36 k-points, 200-point k-mesh for the density and further k-points of its own for the field's response): 65 min on 16 vCPUs (Intel Xeon).", "r²SCAN+rVV10 finite-difference Γ-point phonons with their ground state (20 atoms, 144 k-points): 17 min on 16 vCPUs (AMD EPYC).", "r²SCAN DFPT permittivity and Born charges with their ground state (20 atoms, 144 k-points, further k-points of its own for the field's response): 3.2 min on 16 vCPUs (AMD EPYC).", "Together these used 23 vCPU-hours."]}}